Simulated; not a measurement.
{"formula": "SrNiO3", "space_group": "Pm-3m", "property": "magnetic ordering temperature, exchange couplings and magnons", "method": {"name": "r²SCAN linear response, with a classical Monte Carlo", "program": "The DFT code and UppASD 6.0.2"}, "notes": ["The spins are turned slightly, with all the electrons free to relax, and the energy is mapped on E = −Σ J e·e over pairs of unit vectors, so a positive J favours parallel spins.", "The response leaves out the U with which the crystal was relaxed.", "The Curie–Weiss temperature is much rougher than an ordering temperature, and can have the wrong sign where couplings compete.", "A coupling's neighbours are the number of such pairs that an atom of its first site has, on average.", "The remaining notes are on the crystal's structure and ground state.", "r²SCAN+U can choose the wrong magnetic order, or give one to a crystal that really has none."], "caution": "Some of these results are doubtful; see the notes after them.", "structure": {"cell": {"a": 3.832}, "sites": [["Sr", "1a", 0, 0, 0], ["Ni", "1b", 0.5, 0.5, 0.5], ["O", "3c", 0, 0.5, 0.5]], "relaxed_in": "r²SCAN+U (U = 2.4 eV on Ni)", "starting_structure": "a calculated one from the Materials Project"}, "values": {"curie_temperature_K": 737, "mean_field_temperature_K": 992, "curie_weiss_temperature_K": 992, "model_keeps_the_order": true, "magnon_bandwidth_meV": 1320, "mean_spins_by_hirshfeld_partitioning_μB": {"Ni": 0.81}, "chief_couplings": [{"pair": "Ni–Ni", "distance_Å": 3.83, "neighbours": 6, "J_meV": 44.4}, {"pair": "Ni–Ni", "distance_Å": 5.42, "neighbours": 12, "J_meV": -4.8}, {"pair": "Ni–Ni", "distance_Å": 6.64, "neighbours": 8, "J_meV": 1.2}, {"pair": "Ni–Ni", "distance_Å": 7.66, "neighbours": 6, "J_meV": 7.6}, {"pair": "Ni–Ni", "distance_Å": 8.57, "neighbours": 24, "J_meV": -0.8}]}, "ground_state": {"method": "r²SCAN+U", "program": "dft", "energy_above_hull_meV_per_atom": 147, "magnetic_order": "ferrimagnetic"}, "notes_on_the_results": {"notes": ["An oxide or a halide without a gap is often a false metal, whose couplings can be far from the real crystal's.", "In this calculation it is a metal. The moment on O (0.27 μB) counts as induced, and not as a spin. Induced moments are by Hirshfeld's partitioning. The spins of Ni are given the atoms' own moments, by Hirshfeld's partitioning, since the DFT code's figure for the moment that turns with each is much smaller, or of the other sign. The magnons depend on that choice, and are rough.", "All of one atom's couplings add up to: Ni +256 meV. The model fades them out between 12 and 24 Å, and each sum is of the faded ones, though the chief couplings are given whole.", "In the model this order is stable against every small turn, so no spiral, canting or other order lies lower.", "Moments this small change their size as they turn, which the model leaves out, so the temperatures may be wrong by a factor of two or more.", "The magnons are from linear spin-wave theory without anisotropy, and no stiffness is given for the long waves, since it would rest on the net moment, and these spins don't add up to the crystal's. The higher magnons would be broadened by the electrons' spin flips. The model holds these small moments at a fixed size, so its magnons may be far off.", "The response is on a k-mesh of 1,458 points, with a smearing of 0.1 eV.", "A metal's distant couplings converge slowly. In our test on 142 metals of up to 16 atoms, by the force theorem, a k-mesh 1.5 times as fine, with the couplings faded out by 36 Å, changed the mean-field temperature by a median 1%. It changed those stiffnesses and magnon speeds that we would give as values by a median 3%, and one in ten by over 14%, and it reversed the order's stability against small turns in 9 of the metals.", "The remaining notes are on the crystal's structure and ground state.", "The crystal lies 147 meV per atom above another structure of this formula, one from our own calculations in space group Pnma.", "The crystal comes out as a metal with its U, which suits insulators: a U favours moments, and an order of charges or orbitals that would open a gap can be missed."]}, "run_times": {"this_property": ["r²SCAN single point (5 atoms, 256 k-points, spin-polarised, light settings): 4 s on 4 vCPUs (AMD EPYC).", "r²SCAN single point with exchange couplings (5 atoms, 1,458 k-points, spin-polarised): 3.5 min on 4 vCPUs (Intel Xeon).", "UppASD, classical Heisenberg Monte Carlo temperature scan with the model's ground state and spin waves (1 spin and 510 couplings per cell, supercells of some thousands of spins): 15 min on 2 vCPUs (Intel Xeon).", "Together these used 44 vCPU-minutes."]}}